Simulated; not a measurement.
{"formula": "Y3Al5O12", "space_group": "Ia-3d", "property": "the optical frequencies, with the atoms that move in each", "method": {"name": "lattice dynamics at Γ, starting from the crystal as relaxed in HSE06+D3", "program": "our DFT code", "run_in": "HSE06+D3", "as_run": ["Our DFT code calculated the vibrations at Γ by perturbation theory in HSE06+D3, for the relaxed crystal. The force constants come from a coarser k-mesh than usual, and are corrected by the change that r²SCAN shows between the two."], "in_general": "The harmonic frequencies at the zone centre of the primitive cell are calculated in the ground state's own method and magnetic order, for a metal or an insulator. They leave out the longitudinal shift, anharmonicity and the rest of the zone, so they can't show that a crystal is stable. Against 15 or more crystals' measurements, r²SCAN's and HSE06's highest frequency was typically 2 or 3% off, more if soft. Our DFT code gives the force constants, or VASP the forces on displaced atoms, from which our own scripts take them. The scripts impose the crystal's symmetry and the acoustic sum rule, and find the modes."}, "notes": ["Our DFT code calculated the vibrations at Γ by perturbation theory in HSE06+D3, for the relaxed crystal. The force constants come from a coarser k-mesh than usual, and are corrected by the change that r²SCAN shows between the two."], "values": {"lowest_optical_vibration_at_Γ_in_cm⁻¹": 124, "highest_vibration_at_Γ_without_the_longitudinal_shift_in_cm⁻¹": 892}, "structure": {"cell": {"a": 11.905}, "sites": [["Y", "24c", 0.125, 0, 0.25], ["Al", "16a", 0, 0, 0], ["Al", "24d", 0.375, 0, 0.25], ["O", "96h", 0.0306, 0.0511, 0.6489]], "relaxed_in": "HSE06+D3", "starting_structure": "a measured one from the Crystallography Open Database"}, "notes_on_the_results": {"notes": ["Optical vibrations at Γ in cm⁻¹, each with the element that has the largest share of its kinetic energy: 124 (×3, 81% Y), 136 (×3, 87% Y), 146 (×3, 93% Y), 147 (×3, 92% Y), 152 (×3, 91% Y), 164 (×2, 67% Y), 167 (×3, 66% Y), 171 (50% Y), 178 (76% Y), 179 (×3, 39% Al), 191 (×3, 69% Y), 222 (×2, 62% Y), 223 (×3, 78% Y), 224 (×3, 39% Al), 225 (×3, 47% Y), 228 (×3, 45% Al), 247 (×3, 50% O), 264 (×2, 39% Al), 265 (×3, 62% O), 268 (×3, 40% O), 269 (60% O), 283 (×3, 66% Al), 288 (×3, 47% O), 297 (×3, 61% O), 301 (×3, 81% O), 312 (×3, 92% O), 318 (×3, 74% O), 322 (×2, 100% O), 326 (55% O), 335 (×3, 47% Al), 339 (×3, 55% O), 343 (85% O), 346 (×2, 55% Al), 347 (×2, 74% O), 365 (×3, 66% O), 373 (×3, 84% O), 376 (×2, 88% O), 377 (×3, 54% O), 380 (×3, 69% O), 380 (100% O), 389 (×3, 77% O), 395 (×3, 93% O), 396 (×3, 75% O), 399 (86% O), 401 (×3, 64% O), 409 (56% Al), 409 (×2, 83% O), 415 (×3, 93% O), 421 (×3, 83% O), 436 (62% O), 446 (×3, 70% O), 447 (×3, 54% O), 448 (×3, 66% O), 450 (×2, 51% O), 455 (×2, 66% O), 456 (70% O), 459 (×3, 92% O), 466 (×3, 67% Al), 483 (×3, 65% O), 483 (×3, 93% O), 484 (82% Al), 488 (×3, 66% Al), 524 (×3, 91% O), 527 (69% O), 527 (×3, 56% Al), 531 (×2, 85% O), 538 (×2, 81% O), 546 (×2, 86% O), 550 (×3, 93% O), 557 (×3, 96% O), 574 (100% O), 579 (×3, 61% O), 583 (×3, 71% O), 596 (×3, 72% O), 611 (×3, 83% O), 627 (×2, 76% O), 665 (72% O), 707 (×3, 66% O), 720 (×3, 66% O), 720 (×3, 66% O), 724 (×3, 73% O), 735 (×2, 100% O), 748 (×3, 60% O), 750 (×3, 66% O), 750 (×3, 92% O), 777 (×3, 69% O), 778 (×2, 72% O), 782 (99% O), 783 (×2, 71% O), 784 (×2, 54% O), 807 (100% O), 808 (×3, 82% O), 814 (×3, 66% O), 818 (×3, 78% O), 872 (68% O), 885 (×3, 67% O), 892 (59% O). In a polar crystal these are the transverse frequencies.", "Each element's frequency in cm⁻¹, if one of its atoms moved in every primitive cell, all in step, with the other atoms held, as a root mean square over sites and directions: Y 224, Al 505 and O 533. The root mean square of all the frequencies at Γ, with the three acoustic ones as zero, is 492 cm⁻¹."]}, "run_times": {"this_calculation": ["Our DFT code, HSE06+D3 DFPT Γ-point phonons with their ground state (80 atoms, 2×2×2 k-mesh): 15 min on 32 vCPUs (Intel Xeon).", "Our DFT code, r²SCAN DFPT Γ-point phonons with their ground state, 2 runs (80 atoms): 44 s (2×2×2 k-mesh) and 3.2 min (3×3×3 k-mesh) on 16 vCPUs.", "Together these used 8.8 vCPU-hours."]}}